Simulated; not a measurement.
{"material": "amorphous Si₆₂Ba₃₈ oxide", "family": "silicate glasses and oxynitrides", "design": {"base": "Si", "second": "Ba", "second_percent": 38, "third": null, "third_percent": 0, "fourth": null, "fourth_percent": 0, "nitrogen": 0}, "nominal_atomic_percent": {"Ba": 14.5, "O": 61.83, "Si": 23.66}, "method": "One cell of this glass, which learned potentials quenched from the melt and DFT then relaxed. One cell's values scatter about the glass's. Springs kept the hot anions from pairing. So fast a quench leaves more disorder than a real glass has, and the composition may really crystallise or unmix. VASP then calculated the cells in r²SCAN+rVV10 at one k-point, without spin. A cell counts as relaxed if no force is over 0.15 eV/Å. A learned potential proposes how the ions follow a strain or a field, and directions in which it slides are pinned. That can leave one cell's modulus a fifth too high. The moduli are Voigt's averages, an upper bound. Neighbours are counted within 1.32 times the cation's usual distance to its three nearest anions, and their means are over the cations. The mean bond length averages each kind of bond's median. The formation energy is from the elements' crystals and molecules, whose runs had their own cutoff and k-meshes, with no correction. The electrons' responses are plain r²SCAN's. The spectrum is of independent electrons on a finer mesh, with the empty bands raised by HSE06's shift. Tauc's line is fitted where α is 30,000 to 200,000 per cm, and no gap is given where it ends well below the cells' lowest transitions. The index is at 633 nm, from ε∞ in a finite field, with that spectrum's dispersion.", "check_against_measurements": {"summary": "Against measurements on dense films and bulk glasses of oxides and oxynitrides, this method's mean error, and its root-mean-square error in a change, were: density 1% low and 5% (45 cases); Young's modulus 18% low and 21% (29 cases); index 1% high and 3% (34 cases); dielectric constant κ 3% low and 37% (76 cases); Tauc gap 13% low and 23% (31 cases, and 1 with no value). Over amorphous materials of all sorts, they were 1% high and 2% for 50 bond lengths, and 1% high and 13% for 53 coordination numbers. No formation energy or thermal conductivity was compared.", "properties": {"density": {"bar": "met", "least_change_taken_as_resolved": "12%"}, "Young's modulus": {"bar": "missed, with an error in a change of 21% (23% among films), against a bar of 11% and 64% for predicting no change", "least_change_taken_as_resolved": "26%"}, "refractive index": {"bar": "missed, with an error in a change of 4.1% among films, against a bar of 3.5% and 19% for predicting no change", "least_change_taken_as_resolved": "7%"}, "dielectric constant κ": {"bar": "missed, with an error in a change of 37% (45% among films), against a bar of 15% and 90% for predicting no change", "least_change_taken_as_resolved": "57%"}, "Tauc gap": {"bar": "missed, with an error in a change of 23%, against a bar of 9% and 39% for predicting no change", "least_change_taken_as_resolved": "26%"}, "mean bond length": {"bar": "missed, with an error in a change of 2.7% among films, against a bar of 2% and 22% for predicting no change", "least_change_taken_as_resolved": "4%"}, "mean coordination number": {"bar": "missed, with an error in a change of 13% (15% among films), against a bar of 10% and 69% for predicting no change", "least_change_taken_as_resolved": "17%"}}}, "atoms_in_the_cell": {"Ba": 15, "O": 63, "Si": 24}, "density_g_per_cm3": 3.827, "youngs_modulus_gpa": 59.314, "mean_coordination": 5.256, "mean_bond_length_angstrom": 2.234, "formation_energy_ev_per_atom": -3.145, "static_dielectric_constant": 8.715, "refractive_index": 1.638, "tauc_gap_ev": 6.196, "bulk_modulus_gpa": 39.634, "shear_modulus_gpa": 23.715, "electronic_dielectric_constant": 2.639, "hse06_gap_between_levels_at_gamma_ev": 5.397, "failures": [], "structure_from_the_learned_potential": {"cubic_cell_side_angstrom": 11.816, "positions_angstrom": {"Ba": [[10.348, 9.537, 9.873], [9.172, 7.951, 6.103], [4.521, 0.437, 9.958], [3.705, 6.488, 8.898], [3.061, 3.814, 0.181], [1.64, 8.86, 4.953], [6.434, 8.857, 9.457], [8.833, 0.836, 4.172], [10.687, 6.395, 2.294], [9.347, 5.219, 10.317], [6.0, 9.128, 3.41], [1.666, 3.337, 8.153], [10.188, 3.937, 6.341], [0.726, 11.404, 1.88], [4.406, 5.606, 5.055]], "O": [[11.074, 6.695, 11.611], [3.212, 4.399, 2.805], [8.275, 9.135, 1.476], [4.464, 6.107, 11.264], [4.232, 8.455, 5.563], [8.767, 2.158, 1.475], [3.342, 10.433, 7.18], [0.168, 1.161, 9.409], [5.947, 9.943, 7.118], [9.848, 11.133, 2.255], [7.192, 11.425, 2.139], [3.698, 7.796, 1.441], [6.104, 1.918, 1.445], [3.927, 9.32, 9.494], [0.049, 7.288, 9.323], [4.325, 3.138, 9.616], [2.04, 6.365, 4.248], [1.024, 1.951, 6.185], [5.996, 1.435, 5.073], [5.542, 5.933, 1.827], [0.115, 11.015, 11.198], [10.47, 3.191, 8.786], [4.153, 4.292, 7.282], [6.069, 6.869, 7.708], [10.613, 2.64, 4.174], [11.485, 2.305, 1.737], [1.686, 7.734, 11.447], [6.107, 8.053, 0.47], [1.324, 8.79, 2.159], [5.112, 11.403, 0.446], [2.158, 1.02, 11.146], [7.473, 0.273, 6.919], [6.92, 11.42, 9.703], [9.379, 0.724, 9.523], [4.768, 0.379, 2.969], [7.843, 10.125, 5.228], [7.33, 4.66, 3.234], [7.497, 1.85, 11.022], [7.037, 7.089, 4.23], [1.837, 10.987, 9.196], [4.763, 10.903, 5.062], [8.41, 7.915, 10.911], [10.402, 2.357, 11.231], [1.597, 6.165, 1.658], [11.57, 7.951, 6.73], [3.338, 1.324, 5.078], [9.982, 4.41, 1.008], [1.916, 8.478, 8.026], [8.617, 5.936, 7.843], [7.135, 4.128, 0.604], [8.085, 2.588, 6.11], [1.437, 5.922, 7.493], [1.31, 11.393, 4.671], [1.343, 1.875, 3.534], [5.734, 2.092, 7.63], [7.013, 5.121, 5.902], [8.624, 11.243, 11.665], [6.526, 4.406, 8.492], [0.533, 4.408, 3.193], [8.034, 6.493, 1.326], [9.318, 5.766, 4.606], [8.447, 9.734, 7.825], [1.39, 5.247, 10.475]], "Si": [[10.191, 2.857, 0.929], [5.152, 3.506, 8.276], [2.044, 7.713, 1.236], [1.676, 1.113, 4.997], [7.725, 5.668, 4.508], [7.493, 10.487, 6.762], [1.089, 0.138, 10.344], [7.067, 5.633, 7.514], [4.56, 9.84, 6.28], [4.675, 0.637, 4.572], [0.731, 7.307, 7.813], [7.753, 7.91, 0.527], [8.053, 0.398, 10.43], [6.839, 1.705, 6.495], [7.384, 2.514, 0.68], [1.942, 5.307, 3.062], [5.729, 0.329, 1.661], [0.072, 2.834, 3.264], [0.621, 6.626, 10.781], [8.569, 10.783, 1.413], [4.877, 6.946, 0.703], [2.727, 9.784, 8.571], [10.545, 1.883, 9.68], [7.018, 5.267, 1.775]]}}, "structure_relaxed_by_dft": {"cubic_cell_side_angstrom": 11.753, "positions_angstrom": {"Ba": [[10.298, 9.455, 9.794], [9.128, 7.913, 5.962], [4.493, 0.378, 9.924], [3.635, 6.404, 8.914], [3.044, 3.73, 0.241], [1.593, 8.854, 4.894], [6.423, 8.711, 9.338], [8.751, 0.871, 4.179], [10.644, 6.389, 2.263], [9.256, 5.186, 10.221], [5.955, 9.06, 3.379], [1.712, 3.271, 8.231], [10.32, 3.952, 6.284], [0.694, 11.367, 1.88], [4.343, 5.663, 5.153]], "O": [[11.006, 6.684, 11.523], [3.217, 4.39, 2.849], [8.201, 9.11, 1.475], [4.399, 6.021, 11.249], [4.194, 8.467, 5.47], [8.715, 2.152, 1.437], [3.322, 10.404, 7.148], [0.144, 1.093, 9.278], [5.92, 9.897, 7.076], [9.794, 11.061, 2.295], [7.134, 11.41, 2.136], [3.669, 7.8, 1.428], [6.04, 1.941, 1.358], [3.908, 9.194, 9.42], [0.061, 7.211, 9.218], [4.348, 3.091, 9.676], [1.983, 6.38, 4.228], [0.974, 2.037, 6.168], [5.985, 1.529, 5.132], [5.514, 5.933, 1.854], [0.083, 10.965, 11.16], [10.414, 3.186, 8.743], [4.151, 4.216, 7.327], [5.906, 6.791, 7.565], [10.561, 2.606, 4.139], [11.451, 2.289, 1.714], [1.695, 7.681, 11.338], [6.07, 7.995, 0.416], [1.243, 8.731, 2.111], [4.987, 11.332, 0.524], [2.13, 1.042, 11.013], [7.485, 0.27, 6.871], [6.877, 11.282, 9.674], [9.308, 0.692, 9.412], [4.743, 0.545, 3.001], [7.783, 10.069, 5.157], [7.293, 4.577, 3.199], [7.459, 1.85, 10.902], [7.002, 7.003, 4.219], [1.791, 10.841, 9.163], [4.775, 10.917, 5.037], [8.394, 7.878, 10.845], [10.383, 2.256, 11.158], [1.614, 6.119, 1.626], [11.517, 7.82, 6.599], [3.319, 1.365, 5.161], [9.963, 4.384, 0.946], [1.915, 8.387, 7.895], [8.515, 6.027, 7.791], [7.097, 4.139, 0.555], [8.141, 2.613, 6.177], [1.437, 5.804, 7.419], [1.275, 11.387, 4.701], [1.376, 1.902, 3.527], [5.8, 2.073, 7.716], [6.956, 5.023, 5.876], [8.603, 11.224, 11.625], [6.518, 4.429, 8.53], [0.52, 4.407, 3.181], [8.003, 6.472, 1.332], [9.277, 5.671, 4.575], [8.429, 9.648, 7.746], [1.378, 5.182, 10.413]], "Si": [[10.154, 2.826, 0.891], [5.17, 3.474, 8.337], [2.021, 7.676, 1.2], [1.662, 1.168, 5.016], [7.679, 5.567, 4.488], [7.465, 10.425, 6.706], [1.057, 0.112, 10.265], [6.992, 5.612, 7.455], [4.537, 9.832, 6.226], [4.67, 0.73, 4.61], [0.734, 7.204, 7.704], [7.715, 7.878, 0.516], [8.007, 0.374, 10.356], [6.878, 1.739, 6.539], [7.343, 2.522, 0.622], [1.939, 5.297, 3.06], [5.666, 0.373, 1.679], [0.084, 2.828, 3.236], [0.613, 6.572, 10.694], [8.512, 10.752, 1.427], [4.837, 6.91, 0.711], [2.709, 9.68, 8.502], [10.478, 1.841, 9.588], [6.98, 5.244, 1.765]]}}, "run_times": ["melt and quench on the learned potential PET-MAD-S 1.6 (with VASP's single points, to correct its pressure), 6 runs (100 to 102 atoms): 4,747 to 10,444 s each on 4 vCPUs (AMD EPYC).", "r²SCAN+rVV10 relaxation in VASP, 6 runs (100 to 102 atoms): 354 to 1,730 s each on 16 vCPUs (AMD EPYC, Intel Xeon).", "r²SCAN response to a field in VASP, 4 runs (100 to 102 atoms): 818 to 1,897 s each on 16 vCPUs (AMD EPYC, Intel Xeon).", "r²SCAN+rVV10 force constants in VASP, 4 runs (100 to 102 atoms): 617 to 905 s each on 16 vCPUs (AMD EPYC).", "r²SCAN+rVV10 elastic constants in VASP, 6 runs (100 to 102 atoms): 1,150 to 1,960 s each on 16 vCPUs (AMD EPYC, Intel Xeon).", "HSE06 levels in VASP, 4 runs (100 to 102 atoms): 188 to 282 s each on 16 vCPUs (AMD EPYC, Intel Xeon).", "r²SCAN optical spectrum in VASP, 4 runs (100 to 102 atoms): 572 to 1,560 s each on 16 vCPUs (AMD EPYC, Intel Xeon)."]}